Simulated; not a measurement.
{"material": "amorphous Si₆₉Al₃₁ oxynitride with 40% N", "family": "silicate glasses and oxynitrides", "design": {"base": "Si", "second": "Al", "second_percent": 31, "third": null, "third_percent": 0, "fourth": null, "fourth_percent": 0, "nitrogen": 40}, "nominal_atomic_percent": {"Al": 12.22, "N": 24.24, "O": 36.35, "Si": 27.19}, "method": "One cell of this glass, which learned potentials quenched from the melt and DFT then relaxed. One cell's values scatter about the glass's. Springs kept the hot anions from pairing. So fast a quench leaves more disorder than a real glass has, and the composition may really crystallise or unmix. VASP then calculated the cells in r²SCAN+rVV10 at one k-point, without spin. A learned potential proposes how the ions follow a strain or a field, and directions in which it slides are pinned. That can leave one cell's modulus a fifth too high. The moduli are Voigt's averages, an upper bound. Neighbours are counted within 1.32 times the cation's usual distance to its three nearest anions, and their means are over the cations. The mean bond length averages each kind of bond's median. The formation energy is from the elements' crystals and molecules, with no correction. The electrons' responses are plain r²SCAN's. The spectrum is of independent electrons on a finer mesh, with the empty bands raised by HSE06's shift. Tauc's line is fitted where α is 30,000 to 200,000 per cm, and no gap is given where it ends well below the cells' lowest transitions. The index is at 633 nm, from ε∞ in a finite field, with that spectrum's dispersion.", "check_against_measurements": {"summary": "Against measurements on dense films and bulk glasses of oxides and oxynitrides, this method's mean error, and its root-mean-square error in a change, were: density 1% low and 5% (45 cases); Young's modulus 18% low and 21% (29 cases); index 1% high and 3% (34 cases); dielectric constant κ 3% low and 37% (76 cases); Tauc gap 13% low and 23% (31 cases, and 1 with no value). Over amorphous materials of all sorts, they were 1% high and 2% for 50 bond lengths, and 1% high and 13% for 53 coordination numbers. No formation energy or thermal conductivity was compared.", "properties": {"density": {"bar": "met", "least_change_taken_as_resolved": "12%"}, "Young's modulus": {"bar": "missed, with an error in a change of 21% (23% among films), against a bar of 11% and 64% for predicting no change", "least_change_taken_as_resolved": "26%"}, "refractive index": {"bar": "missed, with an error in a change of 4.1% among films, against a bar of 3.5% and 19% for predicting no change", "least_change_taken_as_resolved": "7%"}, "dielectric constant κ": {"bar": "missed, with an error in a change of 37% (45% among films), against a bar of 15% and 90% for predicting no change", "least_change_taken_as_resolved": "57%"}, "Tauc gap": {"bar": "missed, with an error in a change of 23%, against a bar of 9% and 39% for predicting no change", "least_change_taken_as_resolved": "26%"}, "mean bond length": {"bar": "missed, with an error in a change of 2.7% among films, against a bar of 2% and 22% for predicting no change", "least_change_taken_as_resolved": "4%"}, "mean coordination number": {"bar": "missed, with an error in a change of 13% (15% among films), against a bar of 10% and 69% for predicting no change", "least_change_taken_as_resolved": "17%"}}}, "atoms_in_the_cell": {"Al": 12, "N": 24, "O": 36, "Si": 27}, "density_g_per_cm3": 2.918, "youngs_modulus_gpa": 184.672, "mean_coordination": 4.103, "mean_bond_length_angstrom": 1.735, "formation_energy_ev_per_atom": -2.188, "static_dielectric_constant": 7.165, "refractive_index": 1.774, "tauc_gap_ev": 5.464, "bulk_modulus_gpa": 134.271, "shear_modulus_gpa": 72.661, "electronic_dielectric_constant": 3.087, "hse06_gap_between_levels_at_gamma_ev": 4.413, "failures": [], "structure_from_the_learned_potential": {"cubic_cell_side_angstrom": 10.432, "positions_angstrom": {"Al": [[9.611, 9.683, 5.818], [8.733, 0.779, 10.006], [7.623, 0.038, 7.207], [10.166, 7.23, 8.421], [8.106, 5.471, 4.201], [4.478, 9.208, 3.685], [1.303, 3.016, 5.282], [1.188, 0.501, 9.702], [10.329, 8.512, 0.815], [0.812, 1.804, 2.647], [2.817, 8.253, 9.955], [6.152, 3.537, 4.809]], "N": [[3.978, 4.32, 1.519], [3.998, 5.954, 5.458], [7.65, 0.659, 1.095], [2.809, 6.434, 2.693], [1.162, 0.282, 7.871], [4.158, 0.8, 7.562], [6.64, 7.229, 8.941], [5.47, 2.666, 3.266], [6.901, 8.52, 0.856], [9.352, 7.71, 9.962], [0.447, 3.1, 6.939], [8.546, 4.275, 2.884], [1.398, 2.667, 1.004], [0.031, 8.3, 6.779], [5.076, 10.271, 2.329], [10.363, 1.888, 9.36], [2.646, 9.334, 6.154], [1.486, 7.156, 4.823], [6.739, 3.669, 0.678], [3.947, 6.888, 0.021], [7.871, 9.209, 5.848], [5.62, 8.117, 4.538], [5.071, 3.483, 6.328], [0.091, 2.64, 4.042]], "O": [[0.106, 7.873, 2.486], [5.492, 0.018, 9.986], [9.426, 6.136, 5.099], [8.064, 1.637, 3.68], [7.872, 9.602, 3.252], [7.948, 3.674, 5.178], [1.985, 4.499, 4.655], [1.581, 8.072, 8.682], [6.588, 6.332, 6.422], [7.92, 9.785, 8.914], [10.312, 10.097, 0.052], [8.858, 6.337, 7.704], [6.253, 5.291, 4.267], [7.843, 2.049, 9.137], [1.755, 8.269, 0.902], [4.232, 8.585, 8.649], [5.376, 2.748, 8.893], [2.872, 10.192, 9.913], [2.423, 1.723, 5.599], [1.012, 4.449, 9.33], [4.596, 5.851, 8.044], [7.847, 6.048, 1.087], [7.165, 4.566, 8.504], [9.291, 0.75, 6.852], [6.559, 1.319, 6.803], [4.392, 2.057, 0.988], [10.047, 0.591, 2.313], [7.707, 7.207, 3.406], [0.782, 5.907, 7.21], [2.836, 1.828, 2.833], [2.761, 4.24, 7.38], [9.396, 3.998, 0.362], [5.467, 6.528, 2.111], [4.271, 0.366, 4.628], [2.618, 8.961, 3.389], [0.436, 9.8, 4.627]], "Si": [[1.713, 7.722, 2.463], [4.135, 4.843, 6.817], [8.897, 3.004, 3.975], [7.761, 8.268, 9.756], [5.566, 6.523, 5.156], [1.719, 8.856, 4.813], [1.428, 9.138, 7.406], [6.842, 3.253, 9.41], [1.199, 4.378, 7.72], [0.297, 3.299, 10.247], [6.225, 10.136, 1.026], [6.955, 7.133, 1.859], [4.486, 1.276, 3.128], [7.321, 6.051, 7.869], [8.452, 0.526, 2.578], [7.294, 8.628, 4.403], [0.185, 6.764, 5.888], [4.268, 10.258, 8.976], [5.312, 2.147, 7.38], [5.402, 3.269, 1.627], [4.029, 6.032, 1.504], [4.951, 7.055, 9.071], [3.299, 0.512, 6.083], [2.637, 5.911, 4.387], [8.165, 4.468, 1.301], [0.069, 1.612, 7.643], [3.009, 2.888, 1.447]]}}, "structure_relaxed_by_dft": {"cubic_cell_side_angstrom": 10.43, "positions_angstrom": {"Al": [[9.607, 9.685, 5.817], [8.735, 0.767, 10.006], [7.625, 0.042, 7.21], [10.176, 7.235, 8.419], [8.089, 5.468, 4.214], [4.474, 9.21, 3.687], [1.296, 3.017, 5.283], [1.179, 0.487, 9.692], [10.322, 8.507, 0.813], [0.827, 1.805, 2.66], [2.818, 8.258, 9.951], [6.151, 3.53, 4.807]], "N": [[3.983, 4.325, 1.511], [3.991, 5.962, 5.468], [7.653, 0.658, 1.098], [2.811, 6.428, 2.692], [1.162, 0.282, 7.866], [4.158, 0.798, 7.555], [6.64, 7.226, 8.929], [5.468, 2.668, 3.265], [6.897, 8.514, 0.853], [9.348, 7.696, 9.96], [0.432, 3.109, 6.941], [8.533, 4.278, 2.889], [1.389, 2.712, 1.033], [0.037, 8.295, 6.771], [5.08, 10.268, 2.332], [10.376, 1.892, 9.37], [2.649, 9.329, 6.145], [1.48, 7.154, 4.806], [6.742, 3.664, 0.674], [3.947, 6.89, 0.017], [7.871, 9.203, 5.859], [5.619, 8.122, 4.538], [5.065, 3.479, 6.322], [0.085, 2.64, 4.048]], "O": [[0.099, 7.863, 2.481], [5.491, 0.016, 9.984], [9.419, 6.13, 5.096], [8.064, 1.634, 3.683], [7.886, 9.594, 3.253], [7.944, 3.682, 5.185], [1.996, 4.491, 4.665], [1.578, 8.075, 8.681], [6.607, 6.328, 6.406], [7.919, 9.778, 8.912], [10.295, 10.092, 0.049], [8.87, 6.339, 7.701], [6.239, 5.284, 4.266], [7.855, 2.043, 9.133], [1.756, 8.26, 0.899], [4.229, 8.586, 8.644], [5.38, 2.745, 8.888], [2.863, 10.195, 9.908], [2.407, 1.721, 5.603], [1.01, 4.452, 9.331], [4.605, 5.847, 8.038], [7.842, 6.048, 1.081], [7.172, 4.562, 8.496], [9.293, 0.746, 6.86], [6.56, 1.318, 6.792], [4.384, 2.057, 0.996], [10.061, 0.592, 2.316], [7.698, 7.202, 3.411], [0.795, 5.908, 7.201], [2.827, 1.821, 2.835], [2.764, 4.234, 7.399], [9.385, 3.992, 0.36], [5.467, 6.524, 2.113], [4.263, 0.372, 4.625], [2.619, 8.955, 3.382], [0.433, 9.803, 4.626]], "Si": [[1.71, 7.709, 2.463], [4.132, 4.84, 6.815], [8.893, 3.006, 3.978], [7.761, 8.259, 9.754], [5.561, 6.526, 5.153], [1.715, 8.856, 4.805], [1.433, 9.138, 7.397], [6.849, 3.25, 9.406], [1.198, 4.379, 7.719], [0.299, 3.305, 10.257], [6.228, 10.134, 1.026], [6.954, 7.132, 1.86], [4.486, 1.276, 3.119], [7.328, 6.047, 7.859], [8.46, 0.526, 2.577], [7.293, 8.631, 4.409], [0.182, 6.762, 5.881], [4.268, 10.262, 8.973], [5.309, 2.145, 7.372], [5.403, 3.274, 1.628], [4.03, 6.033, 1.5], [4.952, 7.052, 9.066], [3.295, 0.513, 6.079], [2.638, 5.909, 4.387], [8.162, 4.47, 1.304], [0.072, 1.617, 7.645], [3.003, 2.904, 1.457]]}}, "run_times": ["melt and quench on the learned potential PET-MAD-S 1.6 (with VASP's single points, to correct its pressure), 6 runs (99 atoms): 6,741 to 7,685 s each on 4 vCPUs (AMD EPYC).", "r²SCAN+rVV10 relaxation in VASP, 6 runs (99 atoms): 188 to 415 s each on 16 vCPUs (AMD EPYC, Intel Xeon).", "r²SCAN response to a field in VASP, 4 runs (99 atoms): 481 to 978 s each on 16 vCPUs (AMD EPYC).", "r²SCAN+rVV10 force constants in VASP, 4 runs (99 atoms): 304 to 604 s each on 16 vCPUs (AMD EPYC, Intel Xeon).", "r²SCAN+rVV10 elastic constants in VASP, 6 runs (99 atoms): 450 to 795 s each on 16 vCPUs (AMD EPYC, Intel Xeon).", "HSE06 levels in VASP, 4 runs (99 atoms): 90 to 135 s each on 16 vCPUs (AMD EPYC).", "r²SCAN optical spectrum in VASP, 4 runs (99 atoms): 359 to 462 s each on 16 vCPUs (AMD EPYC)."]}